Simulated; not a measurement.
{"formula": "Na2Cu4S3", "space_group": "C2/m", "property": "elastic stiffness", "method": {"name": "r²SCAN, from the stresses under strains of about 1% with the atoms relaxed, at 0 K", "program": "dft", "known_error": "In our tests of r²SCAN on semiconductors and insulators without moments, the bulk modulus was typically 6% from the measured one (167 crystals), and the shear modulus 4%, mostly too high (57). The strained cells have tetrahedra with Blöchl's correction."}, "notes": ["The constants are the independent ones, in Voigt's notation, with x along a and y in the plane of a and b.", "The first three moduli are a polycrystal's, as Hill's means of Reuss's and Voigt's bounds, and they give the sound speeds and the Debye temperature. The hydrostatic bulk modulus is a single crystal's, in the limit of zero pressure. The minimum conductivity is Cahill's estimate of what vibrations alone would carry in the same solid fully disordered, at high temperature, and isn't the crystal's.", "An elastically stable crystal can still have unstable vibrations.", "The remaining notes are on the crystal's structure and ground state.", "r²SCAN puts Cu's and Ag's filled d levels too high, so such a compound's gap is typically 0.6 to 1.1 eV too narrow, and can close."], "structure": {"cell": {"a": 15.959, "b": 3.798, "c": 10.198, "beta": 107.92}, "sites": [["Na", "4i", 0.1688, 0, 0.3423], ["Na", "4i", 0.3122, 0, 0.1573], ["Cu", "4i", 0.0896, 0, 0.0079], ["Cu", "4i", 0.0863, 0, 0.5869], ["Cu", "4i", 0.475, 0, 0.8676], ["Cu", "4i", 0.4843, 0, 0.6178], ["S", "4i", 0.0282, 0, 0.7722], ["S", "4i", 0.3355, 0, 0.8859], ["S", "4i", 0.3509, 0, 0.4554]], "relaxed_in": "r²SCAN", "starting_structure": "a measured one from the Crystallography Open Database"}, "values": {"bulk_modulus_GPa": 55.7, "shear_modulus_GPa": 23.1, "young_modulus_GPa": 60.8, "poisson_ratio": 0.32, "elastically_stable": true, "elastic_constants_GPa": {"C11": 69.1, "C12": 39.2, "C13": 40.9, "C22": 125, "C23": 32.3, "C33": 94.2, "C44": 21.5, "C55": 25.5, "C66": 16.8, "C15": -6.6, "C25": 2.2, "C35": 0.4, "C46": -2.2}, "density_g_per_cm3": 4.48, "hydrostatic_bulk_modulus_GPa": 54.4, "bulk_modulus_bounds_GPa": [54.4, 57.0], "shear_modulus_bounds_GPa": [21.6, 24.5], "universal_anisotropy_index": 0.71, "bulk_over_shear_modulus": 2.42, "young_moduli_along_x_y_z_GPa": [43.7, 101, 68.6], "linear_compressibilities_along_x_y_z_per_TPa": [9.52, 3.62, 5.23], "longitudinal_sound_speed_km_per_s": 4.4, "transverse_sound_speed_km_per_s": 2.27, "mean_sound_speed_km_per_s": 2.54, "debye_temperature_K": 298, "minimum_lattice_thermal_conductivity_W_per_m_K": 0.77}, "measured": ["Measured: density 4.45 g/cm³ (Ag4K2S3 type, single crystal, directly measured density)."], "ground_state": {"method": "r²SCAN", "program": "dft", "energy_above_hull_meV_per_atom": 19, "magnetic_order": "none"}, "run_times": {"this_property": ["r²SCAN relaxation in a fixed cell for the elastic constants, 9 runs (18 atoms, 1,350 k-points): from 53 s (4 steps) to 98 s (5 steps) on 16 vCPUs, summing to 12 min.", "r²SCAN single point for the elastic constants (18 atoms, 1,350 k-points): 39 s on 16 vCPUs (AMD EPYC).", "Together these used 3.3 vCPU-hours."]}}